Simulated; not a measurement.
{"stack_from_the_bottom_up": "Cu(111) | about 12 Cl atoms per nm² | Cu(111)", "subject": "The electrical resistance and the adhesion of a join that holds foreign atoms, such as an etch, a precursor or the air leaves, as at the floor of a via in a chip's wiring.", "series": ["Conductors on both sides of about 12 Cl atoms per nm² (what changes is the conductor)", "Cl between two crystals of Cu(111) (what changes is its amount)", "About 12 foreign atoms per nm² between two crystals of Cu(111) (what changes is their element)"], "method": {"structure": "Plane-wave PAW r²SCAN in our DFT code, at 0 K, with a smooth cutoff centred on 450 eV and no spin–orbit coupling. The slab has 128 atoms and 66 Å², with vacuum beyond it and a dipole correction. Its crystals share one plane lattice, at which each bulk was relaxed along the normal. Each lead's outer planes keep that bulk's spacing, and the upper ones move as one block. The rest was relaxed with 12 k-points in the plane and 0.2 eV of Gaussian smearing, without spin.", "search": "The learned potentials PET-MAD-XS and PET-MAD proposed forms, in 1,215 relaxations and short anneals. Those varied each crystal's translation and twin, the foreign atoms' places, and the number of each lead's atoms at its face (by whole formula units), which come from or go to its bulk. 4 of 4 independent searches ended within 0.01 J/m² of PET-MAD's lowest. r²SCAN relaxed 15 forms, and the lowest that kept both leads' crystals whole is given. The faces, their orientation and the repeat were chosen, and the foreign atoms were kept at the join and from forming a gas's molecules, so their loss wasn't tried.", "resistance": "Landauer transmission at zero bias between two semi-infinite perfect crystals, from plane-wave PAW DFT in our DFT code, in r²SCAN, PBEsol and LAK (the meta-GGA of Lebeda, Aschebrock and Kümmel), all on one structure. The junction's potential comes from a slab of 248 atoms, with about 15 Å or more of each crystal, k-points that span 38 Å or more, a Gaussian smearing of 0.1 eV and no search for lower electronic states. Each crystal's potential comes from a bulk run of its own. The plane waves fade out smoothly around 450 eV in r²SCAN, 390 eV in PBEsol and 570 eV in LAK. The conductance per area, G, is averaged over the electrons' energies at 300 K, with the atoms at rest, and is summed over 214 inequivalent k-points in r²SCAN, which the program refined. With G₁ and G₂ the perfect crystals' ballistic conductances, the specific resistance is 1/G − (1/G₁ + 1/G₂)/2, a formula that takes the arriving electrons' directions to be randomised. 1 fΩ m² is 10⁻¹⁵ Ω m².", "adhesion": "The work of separation is the least that was found for a cut at the join, with the foreign atoms free to take any place on either face, so a fast crack may need more. The leads' atoms only relax after each such move, though that can rebuild a face. None comes from or goes to the bulk on parting, so the faces keep any vacancies of the join. The potentials relaxed 695 partings, and r²SCAN their best 8. Those came from two independent searches, whose works agreed within 0.01 J/m². They tried other places for the foreign atoms only in cuts that ran among them or within about a plane of the nearest, though then from any depth, and only relaxed the other cuts. Each half keeps the stack's plane lattice, and was shaken and relaxed by r²SCAN, with no other search for reconstructions. The energies are single points with 28 k-points and 0.15 eV of smearing, extrapolated to none, each with a search for lower electronic states, which tries other magnetic orders in r²SCAN only. PBEsol and RPBE use r²SCAN's structures, scaled evenly to their own mean volume of the two leads."}, "checks_and_errors": {"resistance": "This method missed its lab check. On sharp joins of 27 pairs of elemental metals, the main method differed from the resistances measured in cold, mostly sputtered multilayers by a factor of 1.8 on average, with 16 too high, and several off by over threefold. A magnet counted by a quarter of the sum of its two spins' resistances. Without the 4 pairs that mix most in those samples the mean factor was 1.6. Where two pairs' measurements differ by over 75%, it ordered them rightly 83% of the time. Through a layer of h-BN it was many orders of magnitude under the one measurement, whose transferred sheet may not have been in clean contact. We found no usable measurement for a conducting liner, a residue or a compound's join. As a second code, SIESTA with TBtrans repeated 88 of our smaller junctions in PBEsol, on the same structures and by the same formula. Of those, 53 had a liner or residue, and 81 were drawn at random. It gave no result on 2 more. It hadn't finished 2 more. Our DFT code's whole resistance differed from SIESTA's by a median 1.9%, and by at most 17%.", "adhesion": "Works of adhesion missed our lab check, on 12 similar pairs, nearly all with Cu. Clean cells at 0 K differed from the measurements, most of which were made hot, by 99% of their size on average (10 too high).", "our_tests_of_these_stacks": "In 12 stacks, longer leads with refined k-points moved the resistance by under 4%, but by 9% through graphene. In eight, denser k-points moved the work by under 1%. The structure is far less sure. Nearly tied forms have differed twofold in resistance. In ten such joins a repeat of 1.6 to 2 times the area, with nearly the same amount, changed the resistance by a median 11% and by up to 33%. It changed the work by a median 11% and by up to 43%, except that the weakest join's doubled. Those changes include any misses of the searches. In 12 drawn at random, a search of twice the effort from another seed ended over 0.01 J/m² lower twice and higher twice, by up to 0.09 J/m² (about 4% of a typical work). ", "limits": "A join with foreign atoms is in the lowest form that was found with the conductors' faces free to rearrange, and not as a process would leave it. Leads of one conductor are aligned or twinned, so their clean join has no ordinary grain boundary and little or no resistance, whereas two conductors' has its own. The repeat is too small for wide islands. Semilocal functionals can make an oxide or a halide conduct too well."}, "layers_in_r²SCAN": {"lower Cu": {"crystal": "fcc", "surface_cells": 12, "principal_strains_in_the_plane_percent": [0.0, 0.0], "strain_along_the_normal_percent": 0.0}, "Cl": {"atoms": {"Cl": 8}, "atoms_per_nm2": 12.0, "range_of_their_heights_A": 2.81}, "upper Cu": {"crystal": "fcc", "surface_cells": 12, "principal_strains_in_the_plane_percent": [0.0, 0.0], "strain_along_the_normal_percent": 0.0, "least_angle_between_its_closest_rows_and_those_of_the_crystal_below_deg": 0, "orientation": "the lower lead's"}, "the_conductor's_atoms_at_the_join_beyond_two_perfect_faces": 0}, "resistance": {"by_method": {"r²SCAN": {"specific_resistance_fOhm_m2": 182, "conductance_per_fOhm_m2": 0.005482, "perfect_crystal's_ballistic_conductance_per_fOhm_m2": 1.11, "percent_of_channels_reflected": 99.5, "program's_estimate_of_the_k_sum's_error_in_the_conductance_percent": 0.4}, "PBEsol": {"specific_resistance_fOhm_m2": 129, "conductance_per_fOhm_m2": 0.007696, "perfect_crystal's_ballistic_conductance_per_fOhm_m2": 1.11, "percent_of_channels_reflected": 99.3, "program's_estimate_of_the_k_sum's_error_in_the_conductance_percent": 0.4}, "LAK": {"specific_resistance_fOhm_m2": 200, "conductance_per_fOhm_m2": 0.004973, "perfect_crystal's_ballistic_conductance_per_fOhm_m2": 1.11, "percent_of_channels_reflected": 99.6, "program's_estimate_of_the_k_sum's_error_in_the_conductance_percent": 0.4}}, "range_across_methods_as_percent_of_their_mean": 41.8, "what_it_adds_to_a_via_of_10_by_10_nm_in_r²SCAN_ohm": 1820}, "adhesion": {"the weakest cut": {"work_of_separation_J_m2": {"r²SCAN": 0.04, "PBEsol": 0.02, "RPBE": -0.03}, "Cl_atoms_on_each_half": {"lower": 4, "upper": 4}, "outer_layers_of_each_relaxed_half_ending_at_its_face": {"lower": "12 Cu / 12 Cu / 4 Cl", "upper": "12 Cu / 12 Cu / 4 Cl"}, "work_functions_of_the_parted_faces_in_r²SCAN_eV": {"lower half": 5.35, "upper half": 5.35}}}, "other_low_forms": [{"r²SCAN_energy_over_the_given_form_J_m2": 0.006, "r²SCAN_specific_resistance_fOhm_m2": 191, "doubts": ["Some of these results are doubtful; see the notes after them."], "notes_on_the_results": {"doubts": ["In r²SCAN: under 1% of the channels pass, so this is tunnelling, for which the method gives only trends and orders of magnitude."]}}, {"r²SCAN_energy_over_the_given_form_J_m2": 0.02, "r²SCAN_specific_resistance_fOhm_m2": 195, "doubts": ["Some of these results are doubtful; see the notes after them."], "notes_on_the_results": {"doubts": ["In r²SCAN: under 1% of the channels pass, so this is tunnelling, for which the method gives only trends and orders of magnitude."]}}], "bonds_and_charges_in_r²SCAN": {"Cl": {"its_atoms": {"Cl": {"atoms": 8, "mean_bader_charge_e": -0.53}}, "their_neighbours": {"Cl-Cl": {"shortest_A": 3.76}, "Cl-Cu": {"shortest_A": 2.36, "within_2.81_A": {"for_each_atom": 3.0, "mean_A": 2.36}}}, "the_leads'_atoms_that_it_touches_beyond_that_range": {"Cu": {"atoms": 24, "mean_bader_charge_e": 0.16}}}, "the leads' deeper relaxed planes": {"lower Cu": {"Cu": {"atoms": 24, "mean_bader_charge_e": 0.01}}, "upper Cu": {"Cu": {"atoms": 24, "mean_bader_charge_e": 0.01}}}, "net_bader_charge_e_per_nm2": {"Cl": -6.3}}, "notes": ["From the bottom up, the repeat's layers of atoms around the Cl are 12 Cu / 12 Cu / 4 Cl / 4 Cl / 12 Cu / 12 Cu, with 2.0, 1.8, 2.8, 1.8 and 2.0 Å between their mean heights. One plane there is crossed by no bond of under 2.91 Å between the leads' atoms.", "A small or negative work, as in r²SCAN, PBEsol and RPBE, is unsure, since these methods have no long-range dispersion and only r²SCAN relaxed the gap. A negative one can mean that the rearranged halves lie lower, or that the faces repel at that gap in that method.", "In r²SCAN, PBEsol and LAK: under 1% of the channels pass, so this is tunnelling, for which the method gives only trends and orders of magnitude."], "structure": {"about": "The relaxed slab. Its first 24 atoms and its next 24 are perfect crystal, which the lower and the upper lead continue.", "cell_A": [[8.7585, 0.0, 0.0], [-4.3793, 7.5851, 0.0], [0.0, 0.0, 37.0]], "atoms_A": [["Cu", -2.92, 5.057, 8.564], ["Cu", 1.46, 0.0, 8.564], ["Cu", 1.46, 2.528, 8.564], ["Cu", 1.46, 5.057, 8.564], ["Cu", 5.839, 0.0, 8.564], ["Cu", 5.839, 2.528, 8.564], ["Cu", -0.73, 3.793, 8.564], ["Cu", -0.73, 6.321, 8.564], ["Cu", 3.649, 1.264, 8.564], ["Cu", 3.649, 3.793, 8.564], ["Cu", 3.649, 6.321, 8.564], ["Cu", -0.73, 1.264, 8.564], ["Cu", -3.649, 6.321, 6.5], ["Cu", 0.73, 1.264, 6.5], ["Cu", 0.73, 3.793, 6.5], ["Cu", 0.73, 6.321, 6.5], ["Cu", 5.109, 1.264, 6.5], ["Cu", 5.109, 3.793, 6.5], ["Cu", -1.46, 5.057, 6.5], ["Cu", 2.92, 0.0, 6.5], ["Cu", 2.92, 2.528, 6.5], ["Cu", 2.92, 5.057, 6.5], ["Cu", 7.299, 0.0, 6.5], ["Cu", -1.46, 2.528, 6.5], ["Cu", 0.727, 1.271, 27.373], ["Cu", 0.727, 3.799, 27.373], ["Cu", 0.727, 6.327, 27.373], ["Cu", 5.106, 1.271, 27.373], ["Cu", 5.106, 3.799, 27.373], ["Cu", -3.652, 6.327, 27.373], ["Cu", 2.917, 0.006, 27.373], ["Cu", 2.917, 2.535, 27.373], ["Cu", 2.917, 5.063, 27.373], ["Cu", 7.296, 0.006, 27.373], ["Cu", -1.462, 2.535, 27.373], ["Cu", -1.462, 5.063, 27.373], ["Cu", 1.457, 0.006, 29.437], ["Cu", 1.457, 2.535, 29.437], ["Cu", 1.457, 5.063, 29.437], ["Cu", 5.836, 0.006, 29.437], ["Cu", 5.836, 2.535, 29.437], ["Cu", -2.922, 5.063, 29.437], ["Cu", -0.733, 6.327, 29.437], ["Cu", 3.647, 1.271, 29.437], ["Cu", 3.647, 3.799, 29.437], ["Cu", 3.647, 6.327, 29.437], ["Cu", -0.733, 1.271, 29.437], ["Cu", -0.733, 3.799, 29.437], ["Cu", -0.731, 1.282, 14.722], ["Cu", -0.699, 3.793, 14.722], ["Cu", -0.731, 6.304, 14.722], ["Cu", 3.648, 1.282, 14.722], ["Cu", 3.681, 3.793, 14.722], ["Cu", 3.648, 6.304, 14.722], ["Cu", 1.491, 0.0, 14.722], ["Cu", 1.458, 2.511, 14.722], ["Cu", 1.458, 5.074, 14.722], ["Cu", 5.87, 0.0, 14.722], ["Cu", 5.838, 2.511, 14.722], ["Cu", -2.921, 5.074, 14.722], ["Cu", -1.439, 2.516, 12.688], ["Cu", -1.439, 5.069, 12.688], ["Cu", 2.918, 0.0, 12.689], ["Cu", 2.941, 2.516, 12.688], ["Cu", 2.941, 5.069, 12.688], ["Cu", 7.297, 0.0, 12.688], ["Cu", 0.751, 1.277, 12.688], ["Cu", 0.728, 3.793, 12.689], ["Cu", 0.751, 6.309, 12.688], ["Cu", 5.13, 1.277, 12.688], ["Cu", 5.108, 3.793, 12.688], ["Cu", -3.628, 6.309, 12.688], ["Cu", -2.182, 3.793, 10.644], ["Cu", -2.181, 6.321, 10.611], ["Cu", 2.198, 1.264, 10.611], ["Cu", 2.197, 3.793, 10.644], ["Cu", 2.198, 6.321, 10.611], ["Cu", 6.577, 1.264, 10.611], ["Cu", 0.008, 2.529, 10.611], ["Cu", 0.008, 5.056, 10.611], ["Cu", 4.387, 0.0, 10.644], ["Cu", 4.388, 2.529, 10.611], ["Cu", 4.388, 5.056, 10.611], ["Cu", 0.007, 0.0, 10.644], ["Cu", -1.461, 5.046, 21.215], ["Cu", 2.918, 0.023, 21.215], ["Cu", 2.885, 2.534, 21.216], ["Cu", 2.918, 5.045, 21.215], ["Cu", 7.297, 0.023, 21.215], ["Cu", 7.265, 2.534, 21.216], ["Cu", 0.728, 3.816, 21.215], ["Cu", 0.696, 6.327, 21.216], ["Cu", 5.107, 1.253, 21.215], ["Cu", 5.108, 3.816, 21.215], ["Cu", 5.075, 6.327, 21.216], ["Cu", 0.728, 1.253, 21.215], ["Cu", -0.754, 3.811, 23.249], ["Cu", -0.731, 6.327, 23.249], ["Cu", 3.625, 1.258, 23.249], ["Cu", 3.625, 3.811, 23.249], ["Cu", 3.648, 6.327, 23.249], ["Cu", 8.005, 1.258, 23.249], ["Cu", 1.458, 2.534, 23.249], ["Cu", 1.436, 5.05, 23.249], ["Cu", 5.815, 0.018, 23.249], ["Cu", 5.838, 2.535, 23.249], ["Cu", 5.815, 5.05, 23.249], ["Cu", 1.436, 0.018, 23.249], ["Cu", -0.01, 2.535, 25.293], ["Cu", -0.011, 5.064, 25.326], ["Cu", 4.368, 0.006, 25.326], ["Cu", 4.369, 2.535, 25.293], ["Cu", 4.368, 5.064, 25.326], ["Cu", -0.011, 0.006, 25.326], ["Cu", 2.178, 1.271, 25.326], ["Cu", 2.178, 3.798, 25.326], ["Cu", 2.18, 6.327, 25.293], ["Cu", 6.558, 1.271, 25.326], ["Cu", -2.201, 3.798, 25.326], ["Cu", -2.2, 6.327, 25.293], ["Cl", 4.393, 0.0, 16.563], ["Cl", -2.176, 3.793, 16.563], ["Cl", 2.173, 6.326, 19.375], ["Cl", 2.203, 3.793, 16.563], ["Cl", -0.017, 2.534, 19.375], ["Cl", -2.206, 6.326, 19.375], ["Cl", 4.363, 2.534, 19.375], ["Cl", 0.013, 0.0, 16.563]]}, "run_times": ["r²SCAN relaxation of a bulk crystal, in our DFT code (1 atoms): 5 s on 8 vCPUs (AMD EPYC).", "r²SCAN relaxation of the bulk crystals on their common plane lattice, in our DFT code (1 atoms): 6 s on 8 vCPUs (AMD EPYC).", "search for the stack's forms with the learned potentials PET-MAD-XS and PET-MAD, 4 runs (128 atoms): 1,713 to 2,631 s each on 16 vCPUs (AMD EPYC, Intel Xeon).", "r²SCAN relaxation of the stack, in our DFT code, 15 runs (126 to 129 atoms): 14 to 23 s each on one H200.", "r²SCAN single point of a strained bulk crystal, in our DFT code (1 atoms): 15 s on 8 vCPUs (AMD EPYC).", "r²SCAN single point, in our DFT code, 3 runs (128 atoms): 52 to 54 s each on one H200.", "search for the weakest cut with the learned potentials PET-MAD-XS and PET-MAD, 2 runs (128 atoms): 288 to 353 s each on 16 vCPUs (AMD EPYC).", "r²SCAN relaxation of one of the parted halves, in our DFT code, 12 runs (63 to 65 atoms): 9 to 19 s each on one H200.", "r²SCAN relaxation of one of the parted halves, in our DFT code, 4 runs (64 atoms): 11 to 16 s each on one H100.", "r²SCAN single point, in our DFT code, 2 runs (64 atoms): 513 to 516 s each on 16 vCPUs (AMD EPYC).", "PBEsol relaxation of a bulk crystal, in our DFT code (1 atoms): 5 s on 8 vCPUs (AMD EPYC).", "PBEsol single point, in our DFT code, 2 runs (64 atoms): 253 to 254 s each on 16 vCPUs (AMD EPYC).", "RPBE relaxation of a bulk crystal, in our DFT code (1 atoms): 5 s on 8 vCPUs (AMD EPYC).", "RPBE single point, in our DFT code, 2 runs (64 atoms): 262 to 273 s each on 16 vCPUs (AMD EPYC).", "PBEsol single point, in our DFT code (128 atoms): 40 s on one H200.", "RPBE single point, in our DFT code (128 atoms): 32 s on one H200.", "r²SCAN transmission in our DFT code, 6 runs (248 atoms): 95 to 166 s each on one H200.", "PBEsol transmission in our DFT code, 2 runs (248 atoms): 80 to 164 s each on one H200.", "LAK transmission in our DFT code, 2 runs (248 atoms): 113 to 223 s each on one H200."]}